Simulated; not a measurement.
{"formula": "TlPb2CeBr8", "space_group": "P2/m", "property": "magnetic ground state among collinear orders", "method": {"name": "r²SCAN+U (U = 1 eV on Ce)", "program": "dft", "known_error": "On oxides and halides of Ce and uranium we have tested it on only two measured magnets, which are too few to give its error."}, "notes": ["The moments are spins alone, and a site's is that within a sphere whose radius is about 0.4 of its atom's shortest bond.", "The values with spin–orbit coupling rest on a further run, with no atom moved and the spins started along c. All the others leave it out. A small change in Ce's spin doesn't show that the coupling matters little.", "In our tests on UO₂, CeO₂ and CeF₃, the gap in r²SCAN+U was about 1 to 3 eV too narrow (against the measured gaps in Chen and Kaltsoyannis, J. Phys. Chem. C 126, 11426, 2022; Lukens et al., Chemical Science, 2023; and Itoh et al., Journal of Luminescence, 2009).", "With spin–orbit coupling a gap in r²SCAN+U is usually too narrow, so it needn't be nearer the real one than the gap without."], "caution": "Some of these results are doubtful; see the notes after them.", "structure": {"cell": {"a": 6.908, "b": 9.245, "c": 7.244, "beta": 90.63}, "sites": [["Tl", "1a", 0, 0, 0], ["Pb", "2l", 0.5, 0.2454, 0.5], ["Ce", "1b", 0, 0.5, 0], ["Br", "2m", 0.2643, 0, 0.631], ["Br", "2n", 0.243, 0.5, 0.6659], ["Br", "4o", 0.2503, 0.275, 0.1534]], "relaxed_in": "r²SCAN+U (U = 1 eV on Ce)", "starting_structure": "a calculated one from the Alexandria database"}, "values": {"magnetic_order": "ferromagnetic", "kind_of_order_is_decided_in_this_method": false, "net_moment_μB_per_formula_unit": 1.0, "magnetisation_T": 0.025, "site_moments_μB": {"Ce": 1.01}, "with_spin_orbit": {"sizes_of_spin_moments_μB": {"Ce": 1.0}, "net_spin_moment_μB_per_formula_unit": 0.99}, "without_it_on_the_same_k_points": {"sizes_of_spin_moments_μB": {"Ce": 1.01}, "net_spin_moment_μB_per_formula_unit": 1.0}, "list_of_orders": [{"order": "spins opposed in all of the Ce–Ce pairs at 6.91 Å, all at 7.24 Å and all at 9.24 Å", "energy_meV_per_magnetic_atom": -0.1}, {"order": "spins opposed in all of the Ce–Ce pairs at 6.91 Å, all at 7.24 Å and none at 9.24 Å", "energy_meV_per_magnetic_atom": -0.1}, {"order": "spins opposed in none of the Ce–Ce pairs at 6.91 Å, none at 7.24 Å and all at 9.24 Å", "energy_meV_per_magnetic_atom": 0.0}, {"order": "spins opposed in all of the Ce–Ce pairs at 6.91 Å, none at 7.24 Å and all at 9.24 Å", "energy_meV_per_magnetic_atom": 0.0}, {"order": "parallel spins", "energy_meV_per_magnetic_atom": 0}]}, "ground_state": {"method": "r²SCAN+U", "program": "dft", "energy_above_hull_meV_per_atom": 47}, "notes_on_the_results": {"notes": ["By their coarse meshes of k-points, the list's energies can be several meV off.", "The lowest orders that were compared lie within 1 meV per magnetic atom of each other, so in this method the crystal would order only below about 10 K, if at all, unless other pairs of spins couple more strongly.", "The magnetic order is undecided, since the lowest states are too close to rank with confidence. One of them has opposed spins and no net moment, and the values are for another.", "This is the lowest state found from nine collinear starts. The list's distances and energies, per Ce, are from rougher runs with fewer k-points, on the structure relaxed from parallel spins. With the full k-points, and relaxed only where that promised a gain, the best other state lies within 0.1 meV per Ce of it. The list leaves out further states, from 0.0 up.", "The electrons with a U may settle in several states, and this is the lowest that a search found in this cell. The moment on Ce is the spin alone, without the orbital moment, which opposes the spin and is usually larger. A run that starts from free atoms' orbitals, with high parallel spins, ends instead in another insulating state. That lies 16 meV per atom above the lowest state that a search of the orbitals finds, with both on a starting guess that a learned potential had relaxed and DFT hadn't."]}}